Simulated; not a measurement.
{"formula": "YCr2Si2", "space_group": "I4/mmm", "property": "orbital make-up of the electronic states", "method": {"name": "r²SCAN, with Löwdin's projections of the states", "program": "our DFT code", "known_error": "In our tests on 61 crystals, our DFT code and VASP agreed within 0.05 eV on a centre and 1 point on a share nine times in ten, but another choice of orbitals often changes a share by 10 to 60% of itself, and typically moves a centre by 0.1 eV, or by 0.3 for an early metal's d and 0.7 for a metal's p."}, "notes": ["Our DFT code projects the states on free atoms' orbitals, made orthogonal by Löwdin's method, and our own script averages over energy, so counts and shares are approximate.", "A shell's centre is the mean energy of the middle 80% of its filled states, over all its element's atoms, and its marks are the means around their 10% and 90% points. Its count includes its share of the bonds, so a formally empty shell has one too.", "Energies are from the Fermi level, and states are counted down to −17 eV. A shell may have gaps between its marks, so its centre is a mean and needn't be a level. Weight in a distant band can pull a mark far out, and the centre too.", "Densities of states are of both spins, and are converged to about 5%, except beside narrow peaks and in dips. Those at the Fermi level are averaged over about 0.1 eV, so beside a steep edge they take in its tail.", "The rest of the states lies in shells that aren't named, such as most elements' outer s, or in no orbital, as between the atoms. Most metals' empty p shells aren't projected on, so their neighbours' counts and shares take in part of that weight.", "The d shell of Y is wide enough to take in part of the neighbours' states, so its weight in the filled states and at the Fermi level can be too high.", "The remaining notes are on the crystal's structure and ground state.", "r²SCAN can give a metal moments that are too large, or that the real one lacks, and can choose the wrong order.", "r²SCAN's large moments on Cr made several metals' volumes over 5% too large in our tests."], "structure": {"cell": {"a": 3.981, "c": 10.702}, "sites": [["Y", "2a", 0, 0, 0], ["Cr", "4d", 0, 0.5, 0.25], ["Si", "4e", 0, 0, 0.3886]], "relaxed_in": "r²SCAN", "starting_structure": "a calculated one from the Materials Project"}, "values": {"filled_shells": {"Y 4d": {"electrons_per_atom": 2.2, "centre_eV": -2.41, "lower_mark_eV": -7.4, "upper_mark_eV": -0.4}, "Cr 3d": {"electrons_per_atom": 5.0, "centre_eV": -1.99, "lower_mark_eV": -3.9, "upper_mark_eV": -0.7}, "Si 3p": {"electrons_per_atom": 3.1, "centre_eV": -3.04, "lower_mark_eV": -5.7, "upper_mark_eV": -1.0}}, "states_at_the_fermi_level_per_eV_per_atom": 0.43, "mean_states_per_eV_per_atom_in_ranges_from_the_fermi_level": {"−1.5 to 0 eV": 0.82, "−0.3 to 0 eV": 0.52, "0 to 0.3 eV": 0.26, "0 to 1.5 eV": 0.44}, "shares_at_the_fermi_level_percent": {"Cr 3d": 52, "Y 4d": 20, "Si 3p": 19, "the rest": 9}, "states_at_the_fermi_level_per_eV_per_atom_of_its_element": {"Y 4d": 0.44, "Cr 3d": 0.57, "Si 3p": 0.2}}, "ground_state": {"method": "r²SCAN", "program": "our DFT code", "energy_above_hull_meV_per_atom": 0, "magnetic_order": "antiferromagnetic"}, "notes_on_the_results": {"notes": ["Within 1.5 eV of the Fermi level the density of states, per eV and atom and averaged over about 0.1 eV, is highest (1.45) at −1.45 eV. It stays above half of that from −1.63 to −0.78 eV, which reaches beyond those 1.5 eV. Within 1.5 eV of the Fermi level it is lowest (0.18) at +0.45 eV."]}, "run_times": {"this_property": ["Our DFT code, r²SCAN single point with density of states (5 atoms, 10×10×10 k-mesh, 18×18×18 k-mesh for the density of states, spin-polarised): 28 s on 16 vCPUs (AMD EPYC)."]}}